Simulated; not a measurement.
{"property": "core-level binding energies and their shifts (XPS)", "surface": "hydroxylated hexagonal La₂O₃(0001), with 10.0 OH per nm²", "species": "What this step leaves on the surface.", "step": "Co-reactant's ligand exchange, on hydroxylated hexagonal La₂O₃(0001), with 10.0 OH per nm²: first Ta(NtBu)(NEt₂)₃ binds at O–H and loses NEt₂ as HNEt₂; and in this step H₂O replaces the grafted group's NEt₂ with OH, releasing HNEt₂", "equation": "O–Ta(NtBu)(NEt₂)₂* + H₂O → O–Ta(NtBu)(NEt₂)(OH)* + HNEt₂", "notation": "A star marks what is bound to the surface. The atoms before a grafted atom count the surface's hydrogens that its ligands have taken, and it may be bonded to more. NtBu is tert-butylimido and NEt₂ is diethylamido.", "molecules": ["Ta(NtBu)(NEt₂)₃, (tert-butylimido)tris(diethylamido)tantalum (TBTDET)", "H₂O, water", "HNEt₂, diethylamine"], "structure_from": "r²SCAN+rVV10 in our DFT code relaxed it, after a search with a learned potential. In that functional the step's energy is -0.59 eV, where a negative one is downhill. That doesn't show that the step occurs, and the product may have lower forms.", "series": ["Core levels after a step on several surfaces: first Ta(NtBu)(NEt₂)₃ binds at X–H and loses NEt₂ as HNEt₂; and in this step H₂O replaces the grafted group's NEt₂ with OH, releasing HNEt₂, changing the surface"], "slab": "The slab was cut from the bulk crystal, with 2 layers of five planes, of which the lowest is held. Water was split on it, at places that were sought with the learned potential PET-MAD and ranked in r²SCAN+rVV10. Its top layer is an oxyhydroxide, with one OH in twelve buried. Its back is bare and relaxed. Here its cell has 61 O, 36 La, 31 H, Ta, 8 C and 2 N in all, on 1.20 nm², which makes 0.83 of the added species per nm². The ending has many forms. This is the lowest that a search found in this cell, and an adsorbate may bring about a lower one. The clean face is metastable, as a rearranged form of a slab of 108 atoms lies about 0.2 eV lower in r²SCAN+rVV10.", "definition": "A binding energy is the energy that takes one electron out of that atom's core shell, with the other electrons relaxed and the nuclei held, as in the main line of an X-ray photoelectron spectrum (XPS). It counts from the clean face's vacuum level, with the substrate's own lines held where they are on the clean face, as spectra are aligned in practice. A measured spectrum counts from the sample's Fermi level, and so lies several eV lower, so it's the distances between the lines here, the substrate's included, that compare with one. A shift is this line less the other, so that a positive one is a higher binding energy. Its initial-state part is the change in the depth of the shell's Kohn–Sham level without a hole, and its final-state part is the rest, which is negative where the hole is better screened. Satellites, multiplets and vibrations are left out.", "method": "Plane-wave PAW DFT in VASP 6.6.1, in r²SCAN, HSE06 and PBEsol, all on that one structure, with a cutoff of 450 eV, real-space projectors, Gaussian smearing of 0.05 eV, the Γ point, and the Coulomb kernel cut off across the vacuum. The PAW files are O, La, H, Ta_pv, C and N_GW. Each energy is the difference of two self-consistent total energies, with and without the hole (ΔSCF). The hole is spherical and has no spin, and the rest of the core is frozen. The runs have no spin. The electron leaves the slab. Our own classical correction turns the thin slab, with a hole in every cell, into a thick solid with one hole. It treats the hole as a charge in a layered dielectric (after Komsa and Pasquarello, Phys. Rev. Lett. 110, 095505, 2013), whose permittivity is the slab's own answer to a field in r²SCAN. With a hole the bands' fillings are held, with few or no empty bands, so VASP's warnings of too few bands and of their order are expected. The energy is minimised until a step gains under 3 meV, or for at most 16 steps (twice, if those still gain over 30), in PBEsol from the ground state's orbitals, and then in each other functional from the last one's. That aims at the state which grows out of the ground state, though where the hole pulls an empty level down, electrons can drift into it. Charges are Bader's, from critic2, and count the hole's own. They're only a rough guide to a shift, since a hole makes its atom's basin swell, and the border between two atoms of one element moves easily. So a species' gain of Bader electrons overstates what the hole draws from the slab, most of all where its atom is bonded to the surface. A bond here is a distance within about 0.4 Å of the sum of two covalent radii.", "scale": "The calculation gives only differences, so each functional is made to match one measured line of each element, which no shift depends on: Ta 4f7/2 at 21.6 eV from the Fermi level in tantalum (as given by the X-Ray Data Booklet), with HSE06 made to match r²SCAN on TaCl5 gas instead; O 1s at 539.9 eV in H2O gas (as given by Ozaki et al., 2016); N 1s at 405.52 eV in NH3 gas (as given by Jana and Herbert, 2023); C 1s at 290.84 eV in CH4 gas (as given by Wang and Chong, 2025). ", "known_errors": "Our lab check was on OH, water and small molecules on oxides, half of them on TiO₂. r²SCAN missed 14 measured shifts between two lines of one element in one sample by 0.30 eV on average, or 11% of their mean size (HSE06 by 0.31 eV and PBEsol by 0.29 eV), and by 1.1 at most, and had the right sign in 14 of the 14 of 0.2 eV or more. It missed 4 distances between lines of unlike elements by 0.34 eV on average, or 0.16% (HSE06 by 0.26 eV and PBEsol by 0.53 eV), and by 0.5 at most. That met our own marks. It had no case like this one, with such a species on this sort of substrate, so these values' errors may be larger. A transition metal's own line in a compound is less sure: r²SCAN missed 6 measured shifts of Ti, Cr, Fe and Co between gases by 0.45 eV on average, or 18% (HSE06 by 0.30 eV). The scale of Ta is set in a metallic crystal, and carries over to other materials less well. On such scales r²SCAN's binding energies of gases were off from measurements by -0.1 to +0.1 eV for Sn, -1.2 to -0.3 eV for Ti, -1.1 to -0.3 eV for Cr, +0.3 to +0.4 eV for Fe and +0.2 to +0.9 eV for Co (at most 0.3%), and no other element was tested. A distance between such a line and another element's has that error too, and shifts between like compounds should be surer. On the molecules by which we chose the PAW files, r²SCAN's shifts differed on average from those of all-electron PySCF, whose whole core relaxes, by 0.19 eV for Ta (6%; 3 molecules; 0.07 eV in the final-state part alone), 0.03 eV for O (2%; 8 molecules; 0.05 eV in the final-state part alone), 0.04 eV for N (1%; 8 molecules; 0.02 eV in the final-state part alone) and 0.05 eV for C (1%; 10 molecules; 0.03 eV in the final-state part alone). In tests on a few insulators and semiconductors, a line moved by 0.03 eV on average and 0.16 at most with the holes twice as far apart, at the same coverage (21 holes, in PBEsol); by 0.03 eV on average and 0.10 at most with a thicker slab (9 holes, in PBEsol); by 0.01 eV on average and 0.08 at most with a finer k-mesh (15 holes, in PBEsol); by 0.03 eV on average and 0.13 at most with a cutoff of 600 eV and exact projectors (9 holes, in r²SCAN). Between our thin slabs of one compound, the distance of the substrate's own lines from each other varies by up to about 0.4 eV (0.7 in SrTiO₃). No shift of a surface species from a free molecule was checked against measurements, and such a one also has the error of the face's vacuum level. The lines are for this coverage, and include the field of the species in the other cells. In three PBEsol tests outside metals, a quarter of the coverage moved a line by 0.14 to 0.37 eV, or 14 to 27% of the species' change to the vacuum level. A line also depends on its structure: bonds 0.02 Å shorter moved one molecule's Hf 4f by 0.22 eV.", "not_calculated": "La's line, which charge transfer splits in two.", "substrate": {"about": "Its own lines are of a hole on one atom near the clean slab's middle, which is only 6 Å under its outermost atoms, moved by their initial-state shifts to the mean of that element's atoms there.", "doubt": "The energy of the hole in O was slow to settle, so such a line, and the shifts from it, are less sure.", "binding_energy_eV": {"O 1s": {"r²SCAN": 532.08, "HSE06": 532.0, "PBEsol": 532.34}}, "standard_deviation_of_those_atoms'_levels_in_r²SCAN_eV": {"O": 0.11}, "electronic_permittivity_in_the_slab's_middle_in_r²SCAN": 4.2, "change_of_the_vacuum_level_from_the_clean_face's_in_r²SCAN_eV": 0.5}, "lines": [{"line": "Ta 4f7/2", "atom": "Ta1", "which_is": "Ta in C8H20N2OTa, bonded to 2 N and O, and to 2 O of the surface", "atoms_like_it_with_itself": 1, "bond_lengths_ang": {"N": [1.82, 2.03], "O": [2.02], "surface O": [1.89, 2.21]}, "height_over_the_clean_face's_outermost_heavy_atom_ang": 1.5, "doubt": "Its energy was slow to settle, as La₂O₃'s is without a hole too, and so is a little less sure.", "binding_energy_eV": {"r²SCAN": 28.09, "HSE06": 27.98, "PBEsol": 27.63}, "shifts": [{"from": "free Ta(NtBu)(NEt2)3's Ta bonded to 4 N", "eV": {"r²SCAN": -0.75, "HSE06": -0.74, "PBEsol": -0.82}, "initial-state_part_in_r²SCAN_eV": -0.11, "final-state_part_in_r²SCAN_eV": -0.64}], "in_r²SCAN": {"bader_charge_without_and_with_the_hole_e": [2.61, 2.42], "species'_gain_of_bader_electrons_with_the_hole": 0.37, "correction_for_the_hole's_images_already_included_eV": 3.42}}, {"line": "O 1s", "atom": "O2", "which_is": "O in C8H20N2OTa, bonded to H and Ta", "atoms_like_it_with_itself": 1, "bond_lengths_ang": {"H": [0.96], "Ta": [2.02]}, "hydrogen_bonds": ["accepted from O, 2.14 Å from the H"], "height_over_the_clean_face's_outermost_heavy_atom_ang": 1.8, "doubt": "Its energy was slow to settle, as La₂O₃'s is without a hole too, and so is a little less sure.", "binding_energy_eV": {"r²SCAN": 535.36, "HSE06": 535.34, "PBEsol": 535.35}, "shifts": [{"from": "the substrate's own line", "eV": {"r²SCAN": 3.28, "HSE06": 3.34, "PBEsol": 3.01}, "initial-state_part_in_r²SCAN_eV": 1.77, "final-state_part_in_r²SCAN_eV": 1.51}, {"from": "free H2O's O bonded to 2 H", "eV": {"r²SCAN": -4.54, "HSE06": -4.56, "PBEsol": -4.55}, "initial-state_part_in_r²SCAN_eV": -1.34, "final-state_part_in_r²SCAN_eV": -3.2}], "in_r²SCAN": {"bader_charge_without_and_with_the_hole_e": [-1.29, -0.8], "species'_gain_of_bader_electrons_with_the_hole": 0.17, "correction_for_the_hole's_images_already_included_eV": 3.41}}, {"line": "N 1s", "atom": "N3", "which_is": "N in C8H20N2OTa, bonded to C and Ta", "atoms_like_it_with_itself": 1, "bond_lengths_ang": {"C": [1.44], "Ta": [1.82]}, "hydrogen_bonds": ["accepted from O, 2.03 Å from the H"], "height_over_the_clean_face's_outermost_heavy_atom_ang": 2.3, "doubt": "Its energy was slow to settle, as La₂O₃'s is without a hole too, and so is a little less sure.", "binding_energy_eV": {"r²SCAN": 399.86, "HSE06": 399.92, "PBEsol": 400.07}, "shifts": [{"from": "free Ta(NtBu)(NEt2)3's N bonded to C and Ta", "eV": {"r²SCAN": -1.7, "HSE06": -1.69, "PBEsol": -1.72}, "initial-state_part_in_r²SCAN_eV": -0.92, "final-state_part_in_r²SCAN_eV": -0.78}], "in_r²SCAN": {"bader_charge_without_and_with_the_hole_e": [-1.36, -1.19], "species'_gain_of_bader_electrons_with_the_hole": 0.24, "correction_for_the_hole's_images_already_included_eV": 3.44}}, {"line": "C 1s", "atom": "C4", "which_is": "C in C8H20N2OTa, bonded to 2 H, N and C", "atoms_like_it_with_itself": 2, "bond_lengths_ang": {"H": [1.09, 1.1], "N": [1.46], "C": [1.53]}, "height_over_the_clean_face's_outermost_heavy_atom_ang": 3.6, "doubt": "Its energy was slow to settle, as La₂O₃'s is without a hole too, and so is a little less sure.", "binding_energy_eV": {"r²SCAN": 289.4, "HSE06": 289.43, "PBEsol": 289.39}, "shifts": [{"from": "free Ta(NtBu)(NEt2)3's C bonded to 2 H, N and C (the mean of 6 such atoms, at 290.82 eV in r²SCAN, which lie from 290.63 to 291.03)", "eV": {"r²SCAN": -1.43, "HSE06": -1.43, "PBEsol": -1.45}, "initial-state_part_in_r²SCAN_eV": -0.73, "final-state_part_in_r²SCAN_eV": -0.7}], "in_r²SCAN": {"bader_charge_without_and_with_the_hole_e": [0.41, -0.72], "species'_gain_of_bader_electrons_with_the_hole": 0.14, "range_of_the_like_atoms'_initial-state_shifts_from_this_one_eV": [0.0, 0.32], "correction_for_the_hole's_images_already_included_eV": 3.6}}, {"line": "N 1s", "atom": "N5", "which_is": "N in C8H20N2OTa, bonded to 2 C and Ta", "atoms_like_it_with_itself": 1, "bond_lengths_ang": {"C": [1.45, 1.46], "Ta": [2.03]}, "height_over_the_clean_face's_outermost_heavy_atom_ang": 2.6, "doubt": "Its energy was slow to settle, as La₂O₃'s is without a hole too, and so is a little less sure.", "binding_energy_eV": {"r²SCAN": 401.37, "HSE06": 401.42, "PBEsol": 401.53}, "shifts": [{"from": "free Ta(NtBu)(NEt2)3's N bonded to 2 C and Ta", "eV": {"r²SCAN": -1.44, "HSE06": -1.43, "PBEsol": -1.46}, "initial-state_part_in_r²SCAN_eV": -0.77, "final-state_part_in_r²SCAN_eV": -0.67}], "in_r²SCAN": {"bader_charge_without_and_with_the_hole_e": [-1.27, -1.19], "species'_gain_of_bader_electrons_with_the_hole": 0.18, "correction_for_the_hole's_images_already_included_eV": 3.49}}, {"line": "C 1s", "atom": "C6", "which_is": "C in C8H20N2OTa, bonded to N and 3 C", "atoms_like_it_with_itself": 1, "bond_lengths_ang": {"N": [1.44], "C": [1.54, 1.54, 1.54]}, "height_over_the_clean_face's_outermost_heavy_atom_ang": 3.1, "doubt": "Its energy was slow to settle, as La₂O₃'s is without a hole too, and so is a little less sure.", "binding_energy_eV": {"r²SCAN": 289.49, "HSE06": 289.57, "PBEsol": 289.57}, "shifts": [{"from": "free Ta(NtBu)(NEt2)3's C bonded to N and 3 C", "eV": {"r²SCAN": -1.32, "HSE06": -1.32, "PBEsol": -1.37}, "initial-state_part_in_r²SCAN_eV": -0.58, "final-state_part_in_r²SCAN_eV": -0.74}], "in_r²SCAN": {"bader_charge_without_and_with_the_hole_e": [0.53, -0.62], "species'_gain_of_bader_electrons_with_the_hole": 0.15, "correction_for_the_hole's_images_already_included_eV": 3.56}}, {"line": "C 1s", "atom": "C7", "which_is": "C in C8H20N2OTa, bonded to 3 H and C", "atoms_like_it_with_itself": 5, "bond_lengths_ang": {"H": [1.09, 1.09, 1.09], "C": [1.54]}, "height_over_the_clean_face's_outermost_heavy_atom_ang": 2.5, "doubt": "Its energy was slow to settle, as La₂O₃'s is without a hole too, and so is a little less sure.", "binding_energy_eV": {"r²SCAN": 288.34, "HSE06": 288.39, "PBEsol": 288.34}, "shifts": [{"from": "free Ta(NtBu)(NEt2)3's C bonded to 3 H and C (the mean of 3 such atoms, at 289.68 eV in r²SCAN)", "eV": {"r²SCAN": -1.34, "HSE06": -1.31, "PBEsol": -1.39}, "initial-state_part_in_r²SCAN_eV": -0.43, "final-state_part_in_r²SCAN_eV": -0.91}], "in_r²SCAN": {"bader_charge_without_and_with_the_hole_e": [-0.05, -1.11], "species'_gain_of_bader_electrons_with_the_hole": 0.11, "range_of_the_like_atoms'_initial-state_shifts_from_this_one_eV": [-0.13, 0.44], "correction_for_the_hole's_images_already_included_eV": 3.49}}, {"line": "O 1s", "atom": "O8", "which_is": "surface O bonded to H and 2 La, and to Ta of the species", "atoms_like_it_with_itself": 1, "bond_lengths_ang": {"H": [0.96], "La": [2.58, 2.59], "species Ta": [2.21]}, "height_over_the_clean_face's_outermost_heavy_atom_ang": 0.1, "doubt": "Its energy was slow to settle, as La₂O₃'s is without a hole too, and so is a little less sure.", "binding_energy_eV": {"r²SCAN": 534.75, "HSE06": 534.74, "PBEsol": 534.75}, "shifts": [{"from": "the substrate's own line", "eV": {"r²SCAN": 2.67, "HSE06": 2.73, "PBEsol": 2.41}, "initial-state_part_in_r²SCAN_eV": 1.43, "final-state_part_in_r²SCAN_eV": 1.24}], "in_r²SCAN": {"bader_charge_without_and_with_the_hole_e": [-1.31, null], "correction_for_the_hole's_images_already_included_eV": 3.23}}, {"line": "O 1s", "atom": "O9", "which_is": "surface O bonded to 2 La, and to Ta of the species", "atoms_like_it_with_itself": 1, "bond_lengths_ang": {"La": [2.43, 2.59], "species Ta": [1.89]}, "height_over_the_clean_face's_outermost_heavy_atom_ang": -0.2, "doubt": "Its energy was slow to settle, as La₂O₃'s is without a hole too, and so is a little less sure.", "binding_energy_eV": {"r²SCAN": 533.02, "HSE06": 532.97, "PBEsol": 533.17}, "shifts": [{"from": "the substrate's own line", "eV": {"r²SCAN": 0.94, "HSE06": 0.96, "PBEsol": 0.83}, "initial-state_part_in_r²SCAN_eV": 0.68, "final-state_part_in_r²SCAN_eV": 0.26}], "in_r²SCAN": {"bader_charge_without_and_with_the_hole_e": [-1.26, -0.78], "correction_for_the_hole's_images_already_included_eV": 3.27}}], "agreement_of_the_functionals": {"shifts_whose_sign_they_agree_on": 10, "shifts_whose_sign_they_disagree_on": 0, "their_mean_span": "0.11 eV, or 6% of the shifts' mean size"}, "clean_face's_top_atoms'_binding_energies_in_r²SCAN_eV": ["O bonded to H and 2 La, 0.0 Å deep: 534.17", "O bonded to H and 3 La, 0.3 Å deep: 534.66", "O bonded to 4 La, 2.4 Å deep: 532.16", "O bonded to 6 La, 3.3 Å deep: 531.82", "O bonded to 5 La, 3.2 Å deep: 531.90"], "structure": {"about": "In Å, with z along the outward normal. The atoms with lines are numbered, and the rest of the species and the slab's nearest atoms follow.", "cell_ang": [[11.786, 0.0, 0.0], [-5.893, 10.207, 0.0], [0.0, 0.0, 27.0]], "atoms": ["Ta1 0.00 0.00 0.00", "O2 -0.93 1.76 0.31", "N3 -0.41 -1.57 0.81", "C4 2.26 -0.33 2.12", "N5 1.62 0.50 1.12", "C6 -0.98 -2.63 1.60", "C7 -2.34 -3.05 1.01", "O8 -1.70 -0.10 -1.41", "O9 0.91 -0.09 -1.65", "C -0.04 -3.85 1.61", "C -1.21 -2.15 3.04", "H 0.14 -4.19 0.59", "H -0.47 -4.67 2.19", "H 0.92 -3.57 2.06", "H -2.82 -3.80 1.64", "H -2.20 -3.47 0.01", "H -2.99 -2.17 0.94", "H -0.26 -1.85 3.50", "H -1.65 -2.94 3.65", "H -1.88 -1.29 3.04", "C 2.41 2.82 1.64", "C 2.46 1.62 0.70", "C 3.17 -1.39 1.50", "H 3.14 3.58 1.36", "H 2.63 2.53 2.67", "H 1.42 3.28 1.63", "H 3.51 1.29 0.60", "H 2.15 1.94 -0.30", "H 2.85 0.29 2.82", "H 1.49 -0.83 2.71", "H 2.56 -2.05 0.88", "H 3.95 -0.94 0.89", "H 3.66 -2.00 2.27", "H -0.71 2.22 1.12", "H -2.50 0.31 -1.07", "H -0.46 -2.59 -0.94", "H 0.64 2.81 -1.40", "H 3.14 3.98 -0.74", "H -2.07 2.48 -1.36", "H 3.32 -3.16 -0.85", "H -4.37 -3.30 -0.78", "H 3.39 -0.57 -1.34", "La 1.53 -1.90 -3.14", "O -0.53 -3.00 -1.82", "O 0.89 2.83 -2.33", "La -0.58 1.12 -3.39", "La -2.54 -1.89 -3.09", "O 3.38 4.01 -1.67", "O -4.46 -3.21 -1.73", "O -2.28 2.58 -2.30", "O 3.75 -0.42 -2.22", "La 3.14 1.78 -3.13", "O -4.59 -0.47 -2.11", "O -0.54 -1.22 -4.07", "H -4.64 -0.97 -1.29", "O 3.32 -3.27 -1.80", "H -4.37 3.66 -0.77", "O 1.66 0.61 -4.62"]}, "run_times": ["the ground state of a slab in VASP, in PBEsol and then r²SCAN and then HSE06, with its answer to a field (139 atoms): 6,120 s on 16 vCPUs (AMD EPYC).", "a core hole of a slab in VASP, in PBEsol and then r²SCAN and then HSE06, 9 runs (139 atoms): 2,205 to 3,023 s each on 16 vCPUs (Intel Xeon)."]}